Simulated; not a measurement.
{"formula": "BaPtF6", "space_group": "R-3", "property": "relaxed structure and formation energy", "method": {"name": "r²SCAN", "program": "our DFT code", "known_error": "On oxides and halides in our tests, it missed measured formation enthalpies by 0.07 eV per atom and volumes by 1% on average. Its competing phases and elements may have used any of our builds. Put on one zero, their energies agreed within 0.13 meV per atom in nine of ten, but about one magnetic run in fifty ended in another state."}, "notes": ["The values with spin–orbit coupling rest on a further run, with no atom moved. All the others leave it out. In our tests on six compounds, our DFT code and VASP differed by 0.01 eV per atom on average in the coupling's effect on the formation energy.", "The hull is built from a list of measured and predicted phases of these elements, in the same method. Most of those were relaxed by a learned potential and then loosely by DFT, which in a few left the potential's cell as it was.", "In our tests the cohesive energies of 22 transition metals missed by 0.4 eV per atom on average, and a compound carries its elements' errors in proportion.", "The formation energy is relative to bcc Ba, fcc Pt and F₂ molecules.", "In our tests on compounds of Rh, Ir, Pd, Pt or Au with oxygen or a halogen, the gap in r²SCAN was typically 30 to 50% narrower than HSE06's, which may itself be too wide.", "With spin–orbit coupling a gap in r²SCAN is usually too narrow, so it needn't be nearer the real one than the gap without."], "values": {"formation_energy_eV_per_atom": -2.676, "energy_above_hull_meV_per_atom": 0, "cohesive_energy_eV_per_atom": 4.3, "band_gap_eV": 3.22, "gap_is_direct": false, "least_direct_gap_eV": 3.25, "density_g_per_cm3": 6.52, "volume_Å3_per_atom": 14.22, "magnetic_order": "none", "formation_energy_with_spin_orbit_eV_per_atom": -2.694, "band_gap_with_spin_orbit_eV": 2.96, "least_direct_gap_with_spin_orbit_eV": 3.05, "dimensions_of_bonding": 3, "is_polar": false, "nearest_neighbours_Å": {"Pt–F": 1.95, "Ba–F": 2.81}, "neighbours": {"Ba": "12 F (6 at 2.81 and 6 at 2.85 Å) [BaF₁₂ cuboctahedron]", "Pt": "6 F at 1.95 Å [PtF₆ octahedron, angles 85 to 95°]", "F": "1 Pt at 1.95 Å and 2 Ba at 2.81 and 2.85 Å"}, "shortest_distances_of_other_pairs_Å": {"Ba–Pt": 3.62}, "lowest_mixture_of_other_formulas": [{"formula": "PtF4", "space_group": "Fdd2", "share_of_atoms": 0.625, "formation_energy_eV_per_atom": -1.44, "structure_is_from": "the Materials Project"}, {"formula": "BaF2", "space_group": "Fm-3m", "share_of_atoms": 0.375, "formation_energy_eV_per_atom": -4.183, "structure_is_from": "the Materials Project"}], "energy_above_that_mixture_meV_per_atom": -207}, "structure": {"cell": {"a": 7.376, "c": 7.245}, "sites": [["Ba", "3a", 0, 0, 0], ["Pt", "3b", 0, 0, 0.5], ["F", "18f", 0.0651, 0.231, 0.6673]], "relaxed_in": "r²SCAN", "before_relaxation": {"source": "a calculated one, made by putting other elements into a structure from the Materials Project or the Crystallography Open Database and relaxing it with the learned potential PET-OMat", "space_group": "R-3", "cell": {"a": 7.605, "c": 7.384}, "sites": [["Ba", "3a", 0, 0, 0], ["Pt", "3b", 0, 0, 0.5], ["F", "18f", 0.0924, 0.2316, 0.667]]}}, "notes_on_the_results": {"notes": ["DFT reaches this structure both by itself and after a learned potential has taken the relaxation's first steps. No distortion of lower symmetry was looked for, except any that an order of spins or orbitals brings, so the crystal may be unstable against one.", "Through its 12 F, Ba shares faces with 2 Pt, edges with 6 Ba, and corners with 6 Pt. Through its 6 F, Pt shares faces with 2 Ba, and corners with 6 Ba.", "Another structure of this formula, one built by analogy with a form of BaNiF₆, in space group R-3m, lies 6 meV per atom above the crystal.", "The relaxed crystal is itself among the listed phases, one from OQMD.", "No moments survive from a start with parallel spins.", "The band gap is indirect, from the zone-boundary point k = (0.5, 0.5, 0) to Γ. The least direct gap lies at the zone-boundary point k = (0.5, 0.5, 0). Here k is in the reciprocal axes of the conventional cell."]}, "run_times": {"relaxation_and_ground_state": ["The learned potential PET-MAD, first guess at the structure, which DFT may not use (8 atoms): 16 s on 4 vCPUs (Intel Xeon).", "Our DFT code, r²SCAN single point, 4 runs (8 atoms): from 3 s (54 k-points) to 10 s (81 k-points, spin-polarised) on 4 vCPUs, summing to 21 s.", "Our DFT code, r²SCAN relaxation, 2 runs (8 atoms, 6 steps): 5 s (100 k-points) and 6 s (54 k-points) on 4 vCPUs.", "Our DFT code, r²SCAN single point with band energies, 2 runs (8 atoms, 100 k-points): 5 s (bands at 10 k-points) and 13 s (bands at 108 k-points) on 4 vCPUs.", "Our DFT code, r²SCAN+SOC single point with band energies (8 atoms, 54 k-points, bands at 9 k-points): 8 s on 4 vCPUs (Intel Xeon 6975P-C).", "Our DFT code, r²SCAN+SOC single point with band energies (8 atoms, 54 k-points, with a search for the band edges over many further k-points): 15 s on 16 vCPUs (Intel Xeon).", "Together these used 8.9 vCPU-minutes."]}}